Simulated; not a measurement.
{"formula": "Au5Ga", "space_group": "Cmmm", "property": "relaxed structure and formation energy", "method": {"name": "r²SCAN", "program": "dft", "known_error": "On alloys and other crystals with few anions or none in our tests, it missed measured formation enthalpies by 0.05 eV per atom and volumes by 1.5% on average. Its competing phases and elements may have used any of our builds. Put on one zero, their energies agreed within 0.13 meV per atom in nine of ten, but about one magnetic run in fifty ended in another state."}, "notes": ["A learned potential took the relaxation's first steps, and DFT finished it. No distortion of lower symmetry was looked for, except any that an order of spins or orbitals brings, so the crystal may be unstable against one.", "The values with spin–orbit coupling rest on a further run, with no atom moved. All the others leave it out.", "The hull is built from a list of measured and predicted phases of these elements, in the same method. Most of those were relaxed by a learned potential and then loosely by DFT, which in a few left the potential's cell as it was.", "In our tests the cohesive energies of 22 transition metals missed by 0.4 eV per atom on average, and a compound carries its elements' errors in proportion.", "The states at the Fermi level are averaged over about 0.1 eV.", "A label such as Au1 counts that element's sites, in the structure's order.", "The formation energy is relative to fcc Au and α-Ga."], "caution": "Some of these results are doubtful; see the notes after them.", "values": {"formation_energy_eV_per_atom": -0.029, "energy_above_hull_meV_per_atom": 49, "cohesive_energy_eV_per_atom": 3.35, "band_gap_eV": 0.0, "states_at_fermi_level_per_eV_per_atom": 0.28, "unenhanced_sommerfeld_coefficient_mJ_per_K2_per_mol_of_atoms": 0.66, "density_g_per_cm3": 16.91, "volume_Å3_per_atom": 17.26, "magnetic_order": "none", "formation_energy_with_spin_orbit_eV_per_atom": -0.032, "band_gap_with_spin_orbit_eV": 0.0, "states_at_fermi_level_with_spin_orbit_per_eV_per_atom": 0.29, "dimensions_of_bonding": 3, "is_polar": false, "nearest_neighbours_Å": {"Au–Ga": 2.82, "Au–Au": 2.86}, "neighbours": {"Au1": "4 Ga at 2.87 Å and 8 Au (4 at 2.87 and 4 at 2.90 Å) [cuboctahedron]", "Au2": "10 Au at 2.86 to 3.00 Å and 2 Ga at 2.96 Å [cuboctahedron]", "Au3": "2 Ga at 2.82 Å and 10 Au (6 at 2.87, 2 at 3.00 and 2 at 3.04 Å) [cuboctahedron]", "Ga": "12 Au (4 at 2.82, 4 at 2.87 and 4 at 2.96 Å) [cuboctahedron]"}, "shortest_distances_of_other_pairs_Å": {"Ga–Ga": 3.98}, "lowest_mixture_of_other_formulas": [{"formula": "Au", "share_of_atoms": 0.583}, {"formula": "Au3Ga2", "space_group": "Pnma", "share_of_atoms": 0.417, "formation_energy_eV_per_atom": -0.187, "structure_is_from": "Alexandria"}], "energy_above_that_mixture_meV_per_atom": 49}, "structure": {"cell": {"a": 3.981, "b": 12.571, "c": 4.139}, "sites": [["Au", "2a", 0, 0, 0], ["Au", "4i", 0, 0.3319, 0], ["Au", "4j", 0, 0.1586, 0.5], ["Ga", "2c", 0.5, 0, 0.5]], "relaxed_in": "r²SCAN", "before_relaxation": {"source": "a calculated one from the Alexandria database", "space_group": "Cmmm", "cell": {"a": 4.024, "b": 12.649, "c": 4.213}, "sites": [["Au", "2a", 0, 0, 0], ["Au", "4i", 0, 0.3319, 0], ["Au", "4j", 0, 0.1592, 0.5], ["Ga", "2c", 0.5, 0, 0.5]]}}, "notes_on_the_results": {"notes": ["Another structure of this formula, one from Alexandria in space group P2_1/m, lies 6 meV per atom below the crystal. That structure has a formation energy of −0.034 eV per atom and 17.6 Å³ per atom, and is listed with 12 atoms in its primitive cell. On its own mesh of k-points, that structure's gap is zero in r²SCAN.", "No lower state came from starting with parallel spins."]}, "run_times": {"relaxation_and_ground_state": ["The learned potential PET-MAD, first guess at the structure, which DFT may not use (6 atoms): 16 s on 4 vCPUs (Intel Xeon).", "r²SCAN single point, 5 runs (6 atoms): from 13 s (120 k-points, spin-polarised) to 30 s (864 k-points) on 4 vCPUs (Intel Xeon), summing to 1.7 min.", "r²SCAN relaxation (6 atoms, 400 k-points, 6 steps): 32 s on 4 vCPUs (Intel Xeon).", "r²SCAN relaxation (6 atoms, 864 k-points, 6 steps): 20 s on 16 vCPUs (Intel Xeon).", "r²SCAN single point with band energies (6 atoms, 400 k-points, bands at 352 k-points): 11 s on 16 vCPUs (Intel Xeon).", "r²SCAN single point with density of states (6 atoms, 300 k-points, 2,400-point k-mesh for the density of states): 20 s on 16 vCPUs (Intel Xeon).", "r²SCAN+SOC single point with density of states (6 atoms, 300 k-points, 2,400-point k-mesh for the density of states): 44 s on 16 vCPUs (Intel Xeon).", "Together these used 35 vCPU-minutes."]}}